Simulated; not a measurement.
{"formula": "IrSb", "space_group": "P6_3/mmc", "property": "surface energy and work function", "of": {"face": "(0 0 0 1)", "termination": "half a plane of Sb, with Ir at 1.39 Å beneath it as cut"}, "method": {"name": "r²SCAN on a slab", "program": "dft", "known_error": "In our r²SCAN tests, work functions were 0.2 eV too low on average and up to 0.7 (37 faces of 16 crystals), and five elements' mean surface energies within 21% of measurement; compounds' are untested."}, "notes": ["The surface stress is rough: in our test on one face of a metal, it went from 0.8 to 1.9 N/m with the mesh and the thickness.", "The cut leaves half of one plane on each side, and a face that ends in a whole plane can have very different values.", "The cut breaks 21.3 Ir–Sb (2.71 Å) and 7.1 Ir–Ir (2.78 Å) bonds per nm², for the two new faces together.", "The slab is bare and stoichiometric. A learned potential (PET-OMat) chose its cut and starting positions, from which r²SCAN relaxed it. A reconstruction may have been missed, and no other thickness was tried.", "The values leave out spin–orbit coupling."], "structure": {"cell": {"a": 4.029, "c": 5.561}, "sites": [["Ir", "2a", 0, 0, 0], ["Sb", "2c", "1/3", "2/3", 0.25]], "relaxed_in": "r²SCAN", "starting_structure": "a calculated one from the Materials Project", "slab": {"atoms": 24, "thickness_A": 16.7, "surface_cell": {"a": 4.03, "b": 6.98, "gamma": 90.0}}}, "values": {"surface_energy_J_per_m2": 1.69, "work_function_eV": 5.04, "tensile_surface_stress_averaged_over_directions_N_per_m": 4.7, "outer_atoms_move_out_from_slab_middle_A": {"Sb": 0.2}}, "ground_state": {"method": "r²SCAN", "program": "dft", "energy_above_hull_meV_per_atom": 95, "magnetic_order": "none"}, "notes_on_the_results": {"notes": ["Another cut of this face gives 1.77 J/m², as the mean of its two sides."]}, "run_times": {"this_property": ["The learned potential PET-OMat, first guess at the structure, which DFT may not use (4 atoms): 7 s on 4 vCPUs (Intel Xeon).", "The learned potential PET-OMat, screening and relaxations of candidate slabs, 3 runs (at most 112 atoms): from 41 s (1 face) to 1.9 min (13 faces) on 16 vCPUs, summing to 3.4 min.", "r²SCAN relaxation in a fixed cell, 4 runs (cell with vacuum): from 9 s (12 atoms, 81 k-points, 4 steps) to 3.5 min (40 atoms, 30 k-points, 17 steps) on 16 vCPUs (AMD EPYC), summing to 4.7 min.", "r²SCAN single point, 4 runs: from 19 s (16 atoms, 140 k-points, cell with vacuum) to 92 s (40 atoms, 56 k-points, cell with vacuum) on 16 vCPUs (AMD EPYC), summing to 3.2 min.", "r²SCAN single point, 3 runs: from 12 s (4 atoms, 2,352 k-points) to 58 s (4 atoms, 2,464 k-points) on 4 vCPUs (AMD EPYC), summing to 96 s.", "r²SCAN single point (4 atoms, 2,660 k-points): 52 s on 4 vCPUs (AMD EPYC).", "r²SCAN single point, 2 runs: 15 s (8 atoms, 1,344 k-points) and 99 s (24 atoms, 112 k-points, cell with vacuum) on 16 vCPUs (AMD EPYC).", "r²SCAN relaxation in a fixed cell (24 atoms, 54 k-points, cell with vacuum, 6 steps): 3.5 min on 4 vCPUs (AMD EPYC).", "Together these used 3.9 vCPU-hours.", "These runs were for 5 cuts of its faces together."]}}